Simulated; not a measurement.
{"property": "adsorption energy", "adsorbate": "NH2", "adsorbate_name": "amino radical", "adsorbate_formula": "H2N", "surface": "bare TiN(100)", "series": ["Adsorption of NHx on bare TiN(100), changing the number of H", "Adsorption of the radicals CH3, NH2, OH and F on bare TiN(100), changing the element", "Adsorption of NH2 on the bare (100) faces of cubic nitrides and carbides, changing the compound", "Adsorption of NH2 on the metals, nitrides and oxides that meet in selective deposition, changing the surface"], "definition": "The energy of the slab with one adsorbate, less those of the relaxed clean slab and the free adsorbate, so that a negative one means binding. It has no zero-point, thermal or spin–orbit term.", "method": "Plane-wave PAW DFT, with a dipole correction and Gaussian smearing of 0.2 eV, extrapolated to none. r²SCAN+rVV10 relaxed the slabs at a cutoff of 570 eV with a shifted 2×2 mesh, and their energies are single points with a Γ-centred 3×3 mesh. rev-vdW-DF2, vdW-DF2 and RPBE each relaxed the lowest structure and its references again, with no search of its own (so a looser form may be lower in it) and with the slab scaled to its own lattice, at 510 eV (570 for vdW-DF2). The free adsorbate is in a box, at Γ with 0.01 eV of smearing. The DFT code's cutoffs are the middle of a smooth edge, and its single points have its search for lower electronic states. The slab's runs have no spin, and that with the adsorbate was tested for a magnetic state.", "slab": "The slab was cut from the bulk crystal, with 4 atomic layers. The lowest 2 are held at the bulk's places. Its cell has 52 Ti and 52 N, and one adsorbate on one side, which is 0.86 per nm².", "search": "The learned potential PET-MAD with D3 and another learned potential proposed poses from 208 starts and 24 further moves. DFT took a few steps in 6 trials, and went on to relax 2. The search was for the whole molecule, and didn't look for its reactions, whose products may lie much lower. Starts were put in contact, so a barrier may lie between the gas and a structure here.", "known_errors": "Against 5 measured energies of small molecules on RuO₂, IrO₂ and TiN, r²SCAN+rVV10 failed our check. It missed them by 0.47 eV on average (41% of their mean), mostly binding too strongly. The other methods' errors in the energies were 31% in rev-vdW-DF2, 17% in vdW-DF2 and 36% in RPBE. Against the RPA on its own structures, on Cu, Ru, Mo and TiN, r²SCAN+rVV10 bound molecules more strongly by 0.42 eV on average (44%, in 38 cases), and atoms and radicals by 0.45 eV (12%, in 17). rev-vdW-DF2 did so by 21% and 13%. In 70 random cases, two searches that were at least as thorough as this one differed by over 0.05 eV in five (by up to 1.2 eV, or about 50%), and in a sixth only one of them found a minimum with the molecule whole. So a lower structure is missed in a few per cent or more. In 25 cases, 1.3 to 2 times the area moved the energy by 0.02 eV on average (1%), and 0.19 at most. On ten metallic faces two more held layers moved CO's and O's energies by 0.06 eV on average (2%), and by 0.13 at most. ", "adsorption_energy_eV": {"r²SCAN+rVV10": -2.96, "rev-vdW-DF2": -2.93, "vdW-DF2": -2.85, "RPBE": -2.48}, "agreement": "The 4 functionals agree on the sign. They span 0.48 eV, or 16% of r²SCAN+rVV10's value.", "in_r²SCAN+rVV10": {"geometry": {"about": "A bond here is a distance within 0.4 Å of the sum of two covalent radii, or 0.3 Å with H.", "binding": "Its N is bonded to 1 Ti of the surface.", "bonds_to_the_surface": {"adsorbate N (which had bonds to 2 H) to surface Ti (which had 5 N among its neighbours)": {"ang": [1.94], "bond_index_ICOBI": [0.98]}}, "height_of_its_lowest_N_over_the_outermost_N_and_Ti_ang": 2.21, "its_most_changed_bonds_free_and_adsorbed_ang": {"N–H": [[1.026, 1.011], [1.026, 1.011]]}, "angles_free_and_adsorbed_deg": {"at its bonded N": [[102.8], [109.3]]}, "largest_move_in_the_slab_but_for_H_ang": {"Ti": 0.35}, "shortest_distance_to_its_periodic_images_ang": 9.16}, "parts_of_the_energy_eV": {"straining_the_slab": 0.78, "straining_the_adsorbate": 0.04, "joining_the_two_in_those_shapes": -3.78}, "rVV10's_term_within_the_whole_eV": -0.11, "bader_charges_e": {"net_on_the_adsorbate's_atoms": -0.56, "at_its_closest_bonds_before_and_after": {"adsorbate N (which had bonds to 2 H)": [-0.67, -1.26], "surface Ti (which had 5 N among its neighbours)": [1.84, 2.02]}}, "dipole_of_the_free_adsorbate_debye": 1.77, "work_function_clean_and_covered_eV": [2.78, 2.85], "d_band_centre_of_the_clean_site_from_the_fermi_level_eV": {"Ti": 0.83}, "moments_muB": {"free_adsorbate": 1.0, "clean_slab": 0.0, "slab_with_the_adsorbate": 0.0, "of_which_on_the_adsorbate_by_hirshfeld": 0.0}, "vibrations": {"about": "Harmonic and unscaled. The slab is fixed but for atoms bonded to the adsorbate (unless 6.5 or more times as heavy as their partner), so some modes are partly the slab's. The zero-point change is with all of it fixed. The adsorbed list has only modes with over 12% of their kinetic energy on the adsorbate. Modes against the surface are rough, and those under 100 cm⁻¹ aren't listed.", "free_per_cm": [3455, 3361, 1531], "adsorbed_per_cm": [3610, 3508, 1513, 589, 513, 342, 230, 229, 186, 160, 120], "change_of_zero_point_energy_on_adsorption_eV": 0.13}, "other_relaxed_structures": [{"binding": "Its N is bonded to 2 Ti of the surface.", "closest_bonds": ["adsorbate N (which had bonds to 2 H) to surface Ti (which had 5 N among its neighbours), 2.25 Å", "adsorbate N (which had bonds to 2 H) to surface Ti (which had 5 N among its neighbours), 2.25 Å"], "energy_from_the_same_zero_eV": -2.79}], "structure": {"about": "In Å, from the slab's nearest atom, with z along the outward normal.", "cell_ang": [[10.77, 0.0, 0.0], [0.0, 10.77, 0.0], [0.0, 0.0, 23.0]], "adsorbate": ["N 0.00 0.00 1.94", "H 0.16 -0.81 2.53", "H -0.16 0.81 2.53"], "nearest_atoms_of_the_slab": ["Ti 0.00 0.00 0.00", "N 0.42 -2.07 -0.20", "N -0.41 2.07 -0.20", "N -2.09 -0.42 -0.26", "N 2.09 0.42 -0.26", "Ti -1.66 -2.48 -0.35", "Ti 2.49 -1.65 -0.35", "Ti -2.48 1.65 -0.35", "Ti 1.66 2.48 -0.35", "N 0.00 0.00 -2.31"]}}, "as_the_other_functionals_relaxed_it": {"rev-vdW-DF2": {"lattice_longer_by_percent": 0.1, "bond_from_its_N_to_Ti_ang": 1.95}, "vdW-DF2": {"lattice_longer_by_percent": 2.5, "bond_from_its_N_to_Ti_ang": 1.97}, "RPBE": {"lattice_longer_by_percent": 1.2, "bond_from_its_N_to_Ti_ang": 1.97}}, "orbital_levels_from_the_vacuum_eV": {"about": "An empty level within 1.2 eV of the vacuum is left out.", "r²SCAN+rVV10": {"free_adsorbate": {"highest_filled": -7.51, "lowest_empty": -3.56}}}, "runs_below": "They are those on the slab with its adsorbate, and any that ran out of memory. The references' had like inputs, and are left out with their warnings. The first steps were stopped after six on purpose, which the DFT code can call a failure.", "run_times": ["relaxations with a learned potential, and not DFT (107 atoms): 15 s on one shared H100.", "search for poses with the learned potential PET-MAD-S 1.6.0 and D3 (107 atoms): 945 s on 16 vCPUs (AMD EPYC).", "r²SCAN+rVV10 first steps from several poses in the DFT code, 2 runs (107 atoms): 340 to 694 s each on 8 vCPUs (AMD EPYC).", "r²SCAN+rVV10 forces at displaced structures, for vibrations, in the DFT code (107 atoms): 1,436 s on 8 vCPUs (AMD EPYC).", "r²SCAN+rVV10 single point (107 atoms): 999 s on 16 vCPUs (AMD EPYC).", "r²SCAN+rVV10 single point (107 atoms): 434 s on 8 vCPUs (AMD EPYC).", "rev-vdW-DF2 relaxation (107 atoms): 158 s on 8 vCPUs (AMD EPYC).", "rev-vdW-DF2 single point (107 atoms): 101 s on 8 vCPUs (AMD EPYC).", "vdW-DF2 relaxation (107 atoms): 162 s on 8 vCPUs (AMD EPYC).", "vdW-DF2 single point (107 atoms): 135 s on 8 vCPUs (AMD EPYC).", "RPBE relaxation (107 atoms): 147 s on 8 vCPUs (AMD EPYC).", "RPBE single point (107 atoms): 133 s on 8 vCPUs (AMD EPYC)."]}